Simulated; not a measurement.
{"formula": "ZrAl", "space_group": "Pbcm", "property": "orbital make-up of the electronic states", "method": {"name": "r²SCAN, with Löwdin's projections of the states", "program": "our DFT code", "known_error": "In our tests on 61 crystals, our DFT code and VASP agreed within 0.05 eV on a centre and 1 point on a share nine times in ten, but another choice of orbitals often changes a share by 10 to 60% of itself, and typically moves a centre by 0.1 eV, or by 0.3 for an early metal's d and 0.7 for a metal's p."}, "notes": ["Our DFT code projects the states on free atoms' orbitals, made orthogonal by Löwdin's method, and our own script averages over energy, so counts and shares are approximate.", "A shell's centre is the mean energy of the middle 80% of its filled states, over all its element's atoms, and its marks are the means around their 10% and 90% points. Its count includes its share of the bonds, so a formally empty shell has one too.", "Energies are from the Fermi level, and states are counted down to −17 eV. A shell may have gaps between its marks, so its centre is a mean and needn't be a level. Weight in a distant band can pull a mark far out, and the centre too.", "Densities of states are of both spins, and are converged to about 5%, except beside narrow peaks and in dips. Those at the Fermi level are averaged over about 0.1 eV, so beside a steep edge they take in its tail.", "The rest of the states lies in shells that aren't named, such as most elements' outer s, or in no orbital, as between the atoms. Most metals' empty p shells aren't projected on, so their neighbours' counts and shares take in part of that weight."], "values": {"filled_shells": {"Zr 4d": {"electrons_per_atom": 3.1, "centre_eV": -1.55, "lower_mark_eV": -4.3, "upper_mark_eV": -0.4}, "Al 3p": {"electrons_per_atom": 2.3, "centre_eV": -2.33, "lower_mark_eV": -5.8, "upper_mark_eV": -0.6}}, "states_at_the_fermi_level_per_eV_per_atom": 0.54, "mean_states_per_eV_per_atom_in_ranges_from_the_fermi_level": {"−1.5 to 0 eV": 0.9, "−0.3 to 0 eV": 0.52, "0 to 0.3 eV": 0.55, "0 to 1.5 eV": 0.56}, "shares_at_the_fermi_level_percent": {"Zr 4d": 72, "Al 3p": 21, "the rest": 7}, "states_at_the_fermi_level_per_eV_per_atom_of_its_element": {"Zr 4d": 0.77, "Al 3p": 0.22}}, "structure": {"cell": {"a": 9.482, "b": 8.735, "c": 5.691}, "sites": [["Zr", "4c", 0.1145, 0.25, 0], ["Zr", "4d", 0.1898, 0.6357, 0.25], ["Zr", "4d", 0.3823, 0.0288, 0.25], ["Al", "4c", 0.5673, 0.25, 0], ["Al", "4d", 0.0864, 0.9511, 0.25], ["Al", "4d", 0.3543, 0.3709, 0.25]], "relaxed_in": "r²SCAN", "starting_structure": "a calculated one from the Alexandria database"}, "ground_state": {"method": "r²SCAN", "program": "our DFT code", "energy_above_hull_meV_per_atom": 43, "magnetic_order": "none"}, "notes_on_the_results": {"notes": ["Within 1.5 eV of the Fermi level the density of states, per eV and atom and averaged over about 0.1 eV, is highest (1.10) at −0.45 eV. It stays above half of that from −2.28 to −0.23 eV, which reaches beyond those 1.5 eV. Within 1.5 eV of the Fermi level it is lowest (0.47) at +1.10 eV.", "The remaining notes are on the crystal's structure and ground state.", "Another structure of this formula, one from the Materials Project in space group Cmcm, lies 20 meV per atom below the crystal."]}, "run_times": {"this_property": ["Our DFT code, r²SCAN single point with density of states (24 atoms, 96 k-points, 672-point k-mesh for the density of states): 97 s on 16 vCPUs (Intel Xeon)."]}}